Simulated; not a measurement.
{"formula": "BaPd3F9", "space_group": "C222_1", "property": "band gap and magnetic moments under pressure", "method": {"name": "r²SCAN, from cells of slightly less and more volume with the shape and atoms relaxed, at 0 K", "program": "dft", "known_error": "In our tests of r²SCAN on nine mostly stiff crystals without moments, the gap's dE/d ln V was on average 1.0 eV from the measured one and its dE/dP 7 meV per GPa, though a soft crystal's error per GPa can be many times that, and those tests say nothing of a magnet's slopes."}, "notes": ["The remaining notes are on the crystal's structure and ground state.", "r²SCAN can choose the wrong magnetic order, or give one to a crystal that really has none."], "caution": "Some of these results are doubtful; see the notes after them.", "structure": {"cell": {"a": 8.093, "b": 12.876, "c": 7.939}, "sites": [["Ba", "4b", 0, 0.0993, 0.25], ["Pd", "4b", 0, 0.7981, 0.25], ["Pd", "8c", 0.0948, 0.3995, 0.3905], ["F", "4a", 0.5538, 0, 0], ["F", "8c", 0.0114, 0.2836, 0.9957], ["F", "8c", 0.0055, 0.0844, 0.5769], ["F", "8c", 0.2052, 0.4762, 0.6943], ["F", "8c", 0.2329, 0.2942, 0.2785]], "relaxed_in": "r²SCAN", "starting_structure": "a calculated one from the Alexandria database"}, "values": {"gap_slope_with_pressure_meV_per_GPa": 8.2, "gap_slope_with_log_volume_eV": -0.29, "least_direct_gap_slope_with_log_volume_eV": -0.81, "log_moment_slope_with_log_volume": -0.27, "hydrostatic_bulk_modulus_GPa": 35.6}, "ground_state": {"method": "r²SCAN", "program": "dft", "energy_above_hull_meV_per_atom": 85, "band_gap_eV": 0.37, "magnetic_order": "antiferromagnetic"}, "notes_on_the_results": {"notes": ["With 1% less and more volume (steps of 0.01 in ln V), and the shape and atoms relaxed, in the same magnetic order, the pressure changes by +0.36 and −0.35 GPa, which is a bulk modulus of 35.6 GPa. Each 1% of volume changes a by 0.66%, b by 0.31% and c by 0.03%.", "The r²SCAN gap changes by +4 meV when squeezed and by −2 meV when stretched, so dE/d ln V is −0.29 eV and dE/dP is 8.2 meV per GPa.", "The least direct gap changes by +9 meV when squeezed and by −7 meV when stretched, so its dE/d ln V is −0.81 eV and its dE/dP is 22.7 meV per GPa.", "The integral of the spin density's size, which is 0.21 μB per atom, changes by +0.29% when squeezed and by −0.24% when stretched, so d ln m/d ln V is −0.27.", "Its elastic constants didn't settle whether the structure is mechanically stable, and these results are for it with its symmetry kept.", "A slope of under 1 eV in the volume is within the method's error, so even its sign is unsure.", "The remaining notes are on the crystal's structure and ground state.", "Without a U, the gap in r²SCAN of a compound with moments on an open d shell can be several times too narrow."]}, "run_times": {"this_property": ["r²SCAN relaxation in a fixed cell, 8 runs (52 atoms, 75 k-points, spin-polarised): from 67 s (1 step) to 3.6 min (7 steps) on 16 vCPUs, summing to 18 min.", "r²SCAN single point with band energies, 3 runs (52 atoms, 75 k-points, bands at 20 k-points, spin-polarised): 76 to 85 s each on 16 vCPUs (AMD EPYC), summing to 4.1 min.", "Together these used 5.9 vCPU-hours."]}}